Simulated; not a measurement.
{"formula": "Li2SnSe3", "space_group": "Cc", "property": "surface energy and band edges", "of": {"face": "(2 0 -1)", "terminations": ["half a plane of Se, with Sn at 0.27 Å beneath it as cut", "half a plane of Se, with Li at 0.80 Å and Se at 1.10 Å beneath it as cut"]}, "method": {"name": "r²SCAN+rVV10 on a slab", "program": "dft"}, "notes": ["The cut leaves half of one plane on each side, and a face that ends in a whole plane can have very different values.", "The cut breaks 6.9 Li–Se (2.49 to 2.63 Å) and 2.9 Sn–Se (2.48 to 2.61 Å) bonds per nm², for the two new faces together.", "The slab's two sides differ, so its energy and stress are their means, and any pair of numbers is in the order of the terminations.", "The slab is bare and stoichiometric. A learned potential (PET-OMat) chose its cut.", "The values leave out spin–orbit coupling.", "The remaining notes are on the crystal's structure and ground state.", "The gap in r²SCAN+rVV10 is typically 20 to 30% too narrow, by our tests."], "caution": "Some of these results are doubtful; see the notes after them.", "values": {"mean_surface_energy_J_per_m2": null, "ionisation_energy_eV": null, "electron_affinity_eV": null}, "structure": {"cell": {"a": 12.522, "b": 7.21, "c": 7.826, "beta": 120.98}, "sites": [["Li", "4a", 0, 0.0658, 0], ["Li", "4a", 0.1739, 0.4123, 0.5264], ["Sn", "4a", 0.3172, 0.0852, -0.0068], ["Se", "4a", 0.1235, 0.0972, 0.3746], ["Se", "4a", 0.2921, 0.4174, 0.897], ["Se", "4a", 0.4575, 0.0797, 0.3828]], "relaxed_in": "r²SCAN+rVV10", "starting_structure": "a measured one from the Crystallography Open Database", "slab": {"atoms": 72, "thickness_A": 17.8, "surface_cell": {"a": 7.94, "b": 12.92, "gamma": 83.8}}}, "ground_state": {"method": "r²SCAN+rVV10", "program": "dft", "energy_above_hull_meV_per_atom": 0, "magnetic_order": "none"}, "notes_on_the_results": {"notes": ["As cut, the slab has an electric field inside, from a polar cut or from charge that passes between its sides, and it wasn't relaxed. Another termination of this face needn't have one. Such a field tilts a slab's levels, and makes its energy depend on its thickness. So its figures are unreliable, and none is given as a value."], "on_the_method": {"known_error": "None applies, since it gives no value."}}, "run_times": {"this_property": ["The learned potential PET-OMat, first guess at the structure, which DFT may not use (12 atoms): 10 s on 4 vCPUs (Intel Xeon).", "The learned potential PET-OMat, screening and relaxations of candidate slabs, 6 runs (at most 128 atoms): from 67 s (1 face) to 5.7 min (14 faces) on 16 vCPUs (AMD EPYC), summing to 12 min.", "r²SCAN+rVV10 single point, 37 runs: from 9 s (24 atoms, 24 k-points) to 4.2 min (72 atoms, 35 k-points, cell with vacuum) on 16 vCPUs, summing to 45 min.", "r²SCAN+rVV10 single point, 9 runs: from 17 s (12 atoms, 45 k-points) to 45 s (24 atoms, 30 k-points) on 4 vCPUs, summing to 3.5 min.", "r²SCAN+rVV10 relaxation in a fixed cell, 4 runs (9 k-points, cell with vacuum): from 26 s (24 atoms, 6 steps) to 61 s (36 atoms, 10 steps) on 16 vCPUs (AMD EPYC), summing to 2.5 min.", "r²SCAN+rVV10 single point with band energies, 2 runs (36 atoms, 9 k-points, bands at 20 k-points, cell with vacuum): 42 to 43 s each on 16 vCPUs (AMD EPYC).", "r²SCAN+rVV10 single point with band energies, 2 runs (12 atoms, bands at 1 k-point): 13 s (3×3×3 k-mesh) and 15 s (36 k-points) on 4 vCPUs (AMD EPYC).", "HSE06 single point, 3 runs: from 23 s (12 atoms, 36 k-points) to 36 s (24 atoms, 4 k-points, cell with vacuum) on 16 vCPUs (AMD EPYC), summing to 89 s.", "Together these used 17 vCPU-hours.", "These runs were for 13 cuts of its faces together."]}}